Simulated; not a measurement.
{"formula": "Hg2Cd2ZnTe5", "space_group": "I-4m2", "property": "vacancy", "of": {"defect": "Te vacancy", "site": ["Te", "2c", 0, 0.5, 0.25], "ends_as": "Hg on Te's site beside a vacancy of Hg", "charge": 0}, "method": {"name": "r²SCAN+rVV10 supercell, relaxed in a fixed cell", "program": "dft", "known_error": "In 25 pure metals the vacancy's energy was 0.3 eV from the measured one on average and up to 1.1 eV off, and five vacancies other than O's in compounds with a gap were 0.2 to 1.1 eV too low; no alloy or metallic compound was checked, and of magnetic compounds only two oxides, whose O vacancies were 0.3 and 0.9 eV too high."}, "notes": ["It is in a supercell of 60 atoms that repeats every 10.1 Å.", "In the compound the chemical potential of Te is at most its element's, and wherever it is lower, the vacancy costs less by as much.", "Only the neutral defect was calculated, though in a crystal with a gap a charged one may cost less.", "An element's sites are numbered in the order in which the structure lists them.", "The values leave out spin–orbit coupling.", "The remaining notes are on the crystal's structure and ground state.", "The ground state's two gaps alone don't show whether spin–orbit coupling has inverted the bands.", "With spin–orbit coupling a gap in r²SCAN+rVV10 is usually too narrow, unless the bands are inverted, so it needn't be nearer the real one than the gap without."], "caution": "The crystal's structure or ground state is in some doubt; see the notes after the results.", "structure": {"cell": {"a": 4.536, "c": 32.356}, "sites": [["Hg", "4e", 0, 0, 0.1985], ["Cd", "4e", 0, 0, 0.4046], ["Zn", "2a", 0, 0, 0], ["Te", "2c", 0, 0.5, 0.25], ["Te", "4f", 0, 0.5, 0.0438], ["Te", "4f", 0, 0.5, 0.6467]], "relaxed_in": "r²SCAN+rVV10", "starting_structure": "a calculated one, made by putting other elements into a structure from the Materials Project or the Crystallography Open Database and relaxing it with the learned potential PET-OMat"}, "values": {"formation_energy_with_its_atom_put_in_its_element_eV": 1.34, "the_same_with_no_atom_moved_eV": 2.71, "element_as": "trigonal Te (space group P3_121)", "change_of_net_moment_muB": 0.0}, "ground_state": {"method": "r²SCAN+rVV10", "program": "dft", "energy_above_hull_meV_per_atom": 11, "magnetic_order": "none"}, "notes_on_the_results": {"notes": ["Of the sites that DFT relaxed, the cheapest is Te1. In the unrelaxed cell, electrons or holes crowd the bands, for which our own rough estimate has taken 0.35 eV off. Without such corrections, relaxing gains 1.72 eV.", "Relaxing moves the nearest atoms: 4 Hg by between 2.78 Å inwards and 0.48 Å outwards. One Hg atom moves into the empty site and leaves its own, so the defect is an antisite beside a vacancy of Hg. The distances that shorten by 0.4 Å or more, to under 3.6 Å, are 3 Hg–Hg from 4.60 to 3.28 Å.", "The crystal's gap in r²SCAN+rVV10 is 0.46 eV, and the vacancy leaves no level deep in it, and no free electrons or holes. Its filled levels lie in the valence band or near it, so any electrons that it frees lie that low, which doesn't rule out a deep donor.", "A learned potential (PET-OMat) gave DFT its first guesses. It also pushed the atoms around this vacancy to look for other minima, and the lowest that it reached in that way led DFT to the same energy as another starting structure. Also relaxed: Te1 from the undistorted crystal, 0.10 eV higher (its largest move is Hg's 1.10 Å and its shortest new contact is Hg–Hg at 2.71 Å); Te3 from a pushed guess, 0.33 eV higher (its largest move is Hg's 2.33 Å and its shortest new contact is Cd–Hg at 3.09 Å); Te3 from its first guess, 0.53 eV higher (its largest move is Hg's 1.13 Å and its shortest new contact is Hg–Hg at 2.74 Å). A further site was relaxed only with that potential, which puts Te2 higher, though it can misrank them.", "The remaining notes are on the crystal's structure and ground state.", "In r²SCAN+rVV10, a gap as narrow as this crystal's is often half the real one, or less."]}, "run_times": {"this_property": ["The learned potential PET-OMat, relaxations of a supercell with a vacancy (59 atoms, 3 defect positions): 72 s on 16 vCPUs (AMD EPYC).", "r²SCAN+rVV10 relaxation in a fixed cell, 7 runs (6 k-points): from 76 s (59 atoms, 6 steps) to 3.0 min (59 atoms, 13 steps) on 16 vCPUs (AMD EPYC), summing to 13 min.", "r²SCAN+rVV10 single point, 16 runs (59 atoms): from 33 s (6 k-points) to 2.0 min (24 k-points) on 16 vCPUs (AMD EPYC), summing to 19 min.", "r²SCAN+rVV10 single point (10 atoms, 144 k-points): 3 s on one H100 GPU.", "r²SCAN+rVV10 single point (10 atoms, 36 k-points): 31 s on 4 vCPUs (AMD EPYC 7R43).", "Together these used 8.9 vCPU-hours and 3 s of an H100.", "Its runs, timed or not, include those on the perfect crystal, but not any shared ones behind its element's energy."]}}